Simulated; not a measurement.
{"material": "amorphous SiO₂/largely crystalline HfO₂ with an oxide layer of Cs", "family": "dipole layers between amorphous silica and largely crystalline hafnia", "design": {"dopant": "Cs", "codopant": null, "share": 50}, "added_cations_1e14_per_cm2": {"Cs": 7.26}, "method": "Learned potentials made this structure. NEP89 quenched the two films, and PET-MAD relaxed them, and then, with every mass set to 25 u, melted the middle of the stack at 5000 K, held it at 3200 K for 4.5 ps, cooled it to 1400 K in 9 ps and then to 100 K, and relaxed it. r²SCAN at 500 eV (PAW, Γ point, dipole correction) then relaxed it for up to 12 steps, towards 0.12 eV/Å. Atoms tagged 0 stayed where the potentials put them, and those tagged 2 moved as one body. The undoped stacks' and crystalline oxides' values were calculated beforehand in the DFT code, with the same PAW files. A threshold shift is the vacuum step of a blank, which is the same stack with a layer of HfO₂, less this stack's.", "check_against_measurements": "This method missed its check: for six elements, differences between mean shifts were 0.32 V off, where 0.25 was allowed and predicting no change gives 0.44. That supports a large change's direction, and not its size. The other quantities are unchecked. No measured shift was compared for Cs.", "limits": "There is no silicon channel, gate metal or fixed charge, and the layer was put at the interface by hand. The potentials have no explicit long-range electrostatics. PET-MAD's energies favour large dipoles more than r²SCAN's do, so it probably exaggerates differences between layers. The slab's free faces can set its gap. The melt's height is fixed by an assumed volume for each oxide, which the added thickness mostly repeats.", "note": "This is one small glass. Its step scatters from glass to glass by 0.6 to 1.2 V, depending on the layer, so only the mean of many is a prediction. A state's shares are as the DFT code divides it among the atoms, and another division would give other shares.", "zero_of_the_shifts": "The blank only adds HfO₂ to HfO₂, which should shift nothing, yet its vacuum step lies 0.26 ± 0.05 V from that of the stack with no layer, for an unknown cause. So the zero of these shifts is unsure by about that much, and those from the blank were mostly more negative than the measured ones.", "threshold_shift_of_all_cells_V": {"mean": -2.41, "standard_error": 0.131, "cells": 118, "mean_from_the_stack_with_no_layer": -2.133}, "r2SCAN": {"vacuum_step_hafnia_less_silica_eV": -0.425, "slab_gap_eV": 3.99, "highest_filled_state_shares": {"O": 0.95, "Si": 0.0, "Hf": 0.05, "Cs": 0.0}, "lowest_empty_state_shares": {"O": 0.39, "Si": 0.04, "Hf": 0.02, "Cs": 0.55}, "threshold_shift_V": -0.551, "largest_force_left_eV_per_angstrom": 0.083, "dopants": {"Cs": {"effective_coordination_number": 4.69, "oxygen_bond_angstrom": 3.011, "share_of_its_oxygens_on_Si": 0.57, "share_of_its_oxygens_on_Hf": 0.43}}, "Si_O_Si_bridges": 46, "oxygens_on_one_Si": 4, "O_O_bonds": 0}, "structure_from_the_learned_potentials": {"cell_angstrom": [10.5, 10.5, 31.0], "elements": "O O O O O O Si O Si Si Si O O O O O Si Si Si O O O O O O Si Si Si O O O Si O O O O Si O O O O Si O O O O Si Si O O Si Si O O Si O O O O O Si Si Si Si O O O Si O O O Si O O Hf O O Hf O Hf O O O Hf O Hf O O O O Hf O Hf Hf Hf Hf O O O O O O Hf O O O Hf O Hf O O O O Hf O O Hf Hf O O O Hf O O Hf O Hf O O O Hf Hf O O O Hf Hf O O O O Hf O O Cs Cs O O O Cs Cs Cs Cs O Cs Cs", "tags": "101110011011010001010010011000100001011110010000100011110011111001010101211122122221221112212111211211222111121122221212211221122111221221112221111111111111", "positions_angstrom": [[7.901, 2.53, 10.16], [5.072, 6.774, 6.722], [5.443, 6.09, 10.295], [7.942, 4.229, 11.964], [1.257, 8.427, 12.137], [7.881, 7.636, 6.385], [1.552, 8.604, 6.727], [6.88, 8.161, 11.084], [3.88, 5.743, 10.079], [4.148, 9.952, 6.56], [6.67, 0.501, 13.392], [3.195, 6.991, 10.877], [2.979, 3.093, 6.629], [3.484, 2.309, 12.427], [3.766, 5.393, 8.452], [9.77, 1.144, 8.817], [4.413, 2.364, 6.861], [8.058, 9.287, 11.305], [8.202, 1.289, 9.22], [3.428, 4.417, 10.891], [1.189, 4.68, 8.211], [5.832, 3.13, 6.553], [2.497, 10.478, 12.518], [2.469, 7.542, 7.592], [9.342, 5.638, 5.664], [0.099, 7.221, 11.635], [3.808, 0.756, 12.056], [9.357, 4.074, 6.11], [6.7, 7.83, 8.576], [0.802, 9.751, 7.591], [0.684, 6.81, 10.146], [0.252, 5.694, 9.072], [4.373, 0.968, 6.012], [9.897, 6.681, 8.072], [2.63, 5.498, 6.129], [7.887, 5.998, 9.926], [3.447, 0.871, 9.014], [7.304, 1.872, 12.744], [0.826, 10.147, 10.323], [5.608, 3.142, 11.186], [9.374, 6.201, 12.119], [7.42, 2.819, 6.833], [1.883, 1.278, 8.831], [4.658, 4.449, 13.368], [0.444, 3.66, 6.022], [4.423, 2.023, 8.449], [1.805, 4.212, 6.754], [0.62, 0.262, 8.83], [6.604, 0.609, 14.951], [3.784, 10.035, 8.152], [9.432, 7.019, 6.531], [6.34, 7.835, 6.999], [5.136, 0.277, 12.816], [9.942, 4.612, 10.042], [6.681, 7.042, 9.952], [1.255, 6.226, 12.578], [8.34, 2.939, 5.424], [7.462, 1.465, 7.766], [3.484, 7.594, 13.57], [3.96, 0.552, 10.486], [4.328, 3.68, 12.056], [8.771, 5.222, 10.994], [2.555, 7.212, 12.385], [3.541, 6.37, 7.177], [8.438, 3.956, 7.508], [7.894, 10.432, 10.124], [2.795, 9.296, 5.855], [7.137, 2.89, 11.531], [5.598, 9.187, 6.435], [10.457, 0.283, 12.879], [0.24, 7.899, 5.988], [0.995, 10.088, 11.947], [7.767, 3.026, 23.557], [8.603, 2.728, 19.705], [2.387, 6.562, 21.369], [0.711, 6.453, 20.304], [7.766, 10.027, 23.558], [3.928, 1.273, 24.055], [0.766, 3.326, 20.516], [1.263, 6.522, 25.15], [7.811, 1.275, 25.515], [10.295, 6.524, 23.756], [10.294, 3.023, 23.758], [7.582, 2.989, 21.375], [2.558, 4.772, 25.526], [1.263, 3.022, 25.15], [1.244, 8.36, 21.908], [3.939, 9.99, 19.881], [8.445, 4.829, 21.772], [7.81, 4.774, 25.513], [6.518, 3.021, 25.144], [3.791, 8.196, 21.918], [9.18, 4.773, 24.042], [2.454, 2.846, 21.322], [7.761, 8.98, 18.558], [7.75, 10.161, 21.448], [0.117, 1.272, 25.57], [3.209, 4.707, 21.756], [2.821, 0.163, 16.814], [5.371, 1.271, 25.576], [5.91, 3.076, 20.291], [6.545, 8.543, 21.375], [1.264, 10.021, 25.15], [0.116, 4.773, 25.572], [2.517, 6.526, 23.568], [3.355, 2.13, 19.501], [10.197, 1.625, 20.112], [6.016, 6.228, 20.526], [5.173, 1.222, 20.346], [10.293, 10.022, 23.759], [9.206, 10.036, 19.915], [3.781, 1.215, 21.933], [5.041, 10.022, 23.763], [6.517, 6.521, 25.144], [2.558, 1.275, 25.527], [5.37, 8.271, 25.575], [5.006, 7.98, 20.089], [9.181, 1.272, 24.043], [1.317, 0.981, 21.271], [2.516, 3.027, 23.567], [7.768, 6.526, 23.557], [7.683, 6.695, 21.369], [8.627, 9.108, 16.927], [2.558, 8.274, 25.524], [3.93, 8.272, 24.053], [9.018, 1.361, 21.911], [10.434, 8.288, 20.389], [5.37, 4.772, 25.575], [7.81, 8.274, 25.512], [0.569, 1.401, 18.337], [2.52, 9.869, 21.459], [2.314, 0.505, 18.576], [0.116, 8.271, 25.572], [5.041, 3.022, 23.763], [5.971, 8.108, 18.346], [6.518, 10.021, 25.145], [9.181, 8.272, 24.042], [3.414, 6.862, 19.707], [6.473, 1.179, 21.881], [9.031, 8.328, 21.951], [5.042, 6.521, 23.761], [3.928, 4.772, 24.054], [2.516, 10.028, 23.568], [8.629, 7.377, 19.581], [4.846, 8.986, 15.826], [9.297, 1.103, 15.745], [1.428, 9.414, 19.547], [9.471, 8.508, 11.336], [7.62, 9.826, 12.776], [4.286, 2.343, 15.433], [9.94, 4.884, 18.382], [0.987, 8.658, 15.336], [4.805, 4.76, 18.433], [6.688, 0.057, 19.555], [6.363, 6.578, 13.579], [0.658, 3.17, 12.326]]}, "structure_after_r2SCAN": {"cell_angstrom": [10.5, 10.5, 31.0], "elements": "O O O O O O Si O Si Si Si O O O O O Si Si Si O O O O O O Si Si Si O O O Si O O O O Si O O O O Si O O O O Si Si O O Si Si O O Si O O O O O Si Si Si Si O O O Si O O O Si O O Hf O O Hf O Hf O O O Hf O Hf O O O O Hf O Hf Hf Hf Hf O O O O O O Hf O O O Hf O Hf O O O O Hf O O Hf Hf O O O Hf O O Hf O Hf O O O Hf Hf O O O Hf Hf O O O O Hf O O Cs Cs O O O Cs Cs Cs Cs O Cs Cs", "tags": "101110011011010001010010011000100001011110010000100011110011111001010101211122122221221112212111211211222111121122221212211221122111221221112221111111111111", "positions_angstrom": [[7.89, 2.532, 10.15], [5.072, 6.774, 6.722], [5.452, 6.094, 10.285], [7.959, 4.232, 11.965], [1.266, 8.438, 12.132], [7.881, 7.636, 6.385], [1.552, 8.604, 6.727], [6.881, 8.173, 11.082], [3.888, 5.759, 10.081], [4.148, 9.952, 6.56], [6.69, 0.514, 13.394], [3.198, 7.021, 10.846], [2.979, 3.093, 6.629], [3.481, 2.323, 12.416], [3.766, 5.393, 8.452], [9.77, 1.144, 8.817], [4.413, 2.364, 6.861], [8.068, 9.292, 11.306], [8.202, 1.289, 9.22], [3.439, 4.44, 10.904], [1.189, 4.68, 8.211], [5.832, 3.13, 6.553], [2.515, 10.477, 12.5], [2.469, 7.542, 7.592], [9.342, 5.638, 5.664], [0.12, 7.226, 11.63], [3.821, 0.771, 12.054], [9.357, 4.074, 6.11], [6.7, 7.83, 8.576], [0.802, 9.751, 7.591], [0.682, 6.824, 10.128], [0.252, 5.694, 9.072], [4.373, 0.968, 6.012], [9.897, 6.681, 8.072], [2.63, 5.498, 6.129], [7.903, 6.012, 9.942], [3.447, 0.871, 9.014], [7.327, 1.88, 12.738], [0.839, 10.128, 10.307], [5.614, 3.154, 11.185], [9.403, 6.205, 12.129], [7.42, 2.819, 6.833], [1.883, 1.278, 8.831], [4.686, 4.452, 13.373], [0.444, 3.66, 6.022], [4.423, 2.023, 8.449], [1.805, 4.212, 6.754], [0.62, 0.262, 8.83], [6.623, 0.617, 14.953], [3.784, 10.035, 8.152], [9.432, 7.019, 6.531], [6.34, 7.835, 6.999], [5.158, 0.309, 12.804], [9.956, 4.612, 10.054], [6.689, 7.048, 9.958], [1.288, 6.233, 12.548], [8.34, 2.939, 5.424], [7.462, 1.465, 7.766], [3.523, 7.597, 13.538], [3.971, 0.561, 10.48], [4.337, 3.688, 12.06], [8.789, 5.232, 11.005], [2.573, 7.237, 12.369], [3.541, 6.37, 7.177], [8.438, 3.956, 7.508], [7.899, 10.429, 10.115], [2.795, 9.296, 5.855], [7.144, 2.9, 11.53], [5.598, 9.187, 6.435], [10.471, 0.309, 12.845], [0.24, 7.899, 5.988], [1.012, 10.096, 11.932], [7.876, 2.99, 23.58], [8.737, 2.687, 19.718], [2.506, 6.529, 21.388], [0.842, 6.422, 20.306], [7.875, 9.991, 23.581], [4.037, 1.236, 24.077], [0.887, 3.287, 20.527], [1.371, 6.485, 25.172], [7.919, 1.238, 25.537], [10.403, 6.487, 23.778], [10.402, 2.987, 23.78], [7.704, 2.952, 21.384], [2.666, 4.736, 25.548], [1.372, 2.985, 25.173], [1.352, 8.325, 21.932], [4.036, 9.971, 19.891], [8.549, 4.792, 21.78], [7.919, 4.737, 25.535], [6.626, 2.984, 25.167], [3.902, 8.169, 21.93], [9.289, 4.736, 24.065], [2.565, 2.81, 21.352], [7.868, 8.935, 18.592], [7.856, 10.126, 21.479], [0.225, 1.236, 25.593], [3.314, 4.672, 21.769], [2.944, 0.162, 16.832], [5.479, 1.235, 25.598], [6.043, 3.039, 20.284], [6.662, 8.508, 21.394], [1.372, 9.984, 25.173], [0.225, 4.737, 25.594], [2.625, 6.489, 23.591], [3.466, 2.112, 19.516], [10.325, 1.58, 20.15], [6.129, 6.2, 20.537], [5.288, 1.195, 20.37], [10.402, 9.985, 23.782], [9.301, 9.985, 19.93], [3.896, 1.179, 21.953], [5.15, 9.985, 23.785], [6.626, 6.484, 25.166], [2.666, 1.239, 25.55], [5.478, 8.234, 25.598], [5.121, 7.953, 20.116], [9.289, 1.236, 24.065], [1.425, 0.955, 21.335], [2.624, 2.99, 23.59], [7.876, 6.489, 23.58], [7.796, 6.657, 21.384], [8.686, 9.125, 16.937], [2.667, 8.238, 25.547], [4.038, 8.235, 24.076], [9.127, 1.323, 21.924], [10.549, 8.248, 20.419], [5.479, 4.735, 25.598], [7.918, 8.237, 25.535], [0.686, 1.364, 18.363], [2.625, 9.839, 21.49], [2.442, 0.478, 18.6], [0.224, 8.234, 25.595], [5.15, 2.985, 23.785], [6.075, 8.069, 18.36], [6.626, 9.984, 25.167], [9.29, 8.235, 24.065], [3.531, 6.833, 19.726], [6.58, 1.145, 21.9], [9.142, 8.29, 21.97], [5.15, 6.484, 23.784], [4.037, 4.735, 24.077], [2.624, 9.992, 23.591], [8.748, 7.314, 19.589], [4.905, 8.935, 15.874], [9.173, 1.266, 16.018], [1.52, 9.402, 19.578], [9.476, 8.505, 11.331], [7.63, 9.835, 12.771], [4.313, 2.351, 15.458], [10.115, 4.843, 18.422], [0.907, 8.846, 15.378], [4.908, 4.744, 18.45], [6.78, 0.015, 19.568], [6.408, 6.602, 13.601], [0.636, 3.2, 12.511]]}, "run_times": ["melt and quench of 2 cells with the learned potential PET-MAD, 64 runs (156 atoms): 2,062 to 5,764 s each on 4 vCPUs (AMD EPYC, Intel Xeon).", "r²SCAN relaxation, 125 runs (156 atoms): 145 to 1,074 s each on 16 vCPUs (AMD EPYC, Intel Xeon).", "HSE06 single point, 4 runs (156 atoms): 440 to 993 s each on 16 vCPUs (AMD EPYC, Intel Xeon)."]}